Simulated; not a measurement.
{"series": "Capture at the levels of Al_Hf–Lu_Hf in monoclinic HfO₂", "what_changes": "the charge", "about": "These values are gathered from the members' own records, and the series may have further members that aren't given here. A pair of members is compared in the methods that have both. The methods disagree on it if two put it in opposite orders, each by more than any stated margin, and it's otherwise too close to tell if one is within that margin. Signs are counted likewise. A percentage is null where the mean size is within the margin. Agreement between methods doesn't show that they're right.", "quantities": [{"quantity": "the level above the valence band, in eV", "methods_and_checks": ["DFT, in supercells of 120 to 224 sites, with the screened hybrid HSE06, r²SCAN with 1/ε∞ of exact exchange (DD-r²SCAN), the middle-range hybrid HISS and plain r²SCAN. Each has its own band edges and its own curves, along the line between the two charges' minima. A small v is a vacancy. HSE06's levels passed their lab check, missing 55 measured ones, mostly in Si, Ge and GaN, by 0.13 eV on average (10% of the gap), while HISS's and r²SCAN's failed it. HSE06's differences within a host missed by 0.14 eV, nearly their own mean size, its only three in oxides were about 0.4 eV too shallow, and no gate oxide or silicon nitride was checked."], "members": [{"member": "(0/-1)", "note": "-1 is never the stable charge. Its own record has further notes. Its 0 is a form that was reached from a neighbouring charge, 0.39 eV (7% of the gap) under the search's, and other members may have such a form uncounted.", "HSE06": 1.74, "DD-r²SCAN": 2.02, "HISS": 2.36, "r²SCAN": 0.68}, {"member": "(-1/-2)", "note": "-1 is never the stable charge.", "HSE06": 1.25, "DD-r²SCAN": 1.69, "HISS": 1.71, "r²SCAN": 0.59}], "agreement": {"margin": 0.03, "all methods": {"on_each_member's_sign": {"disagree": 0}, "on_each_pair's_order": {"disagree": 0}}, "DD-r²SCAN against HSE06": {"on_each_member's_sign": {"disagree": 0}, "on_each_pair's_order": {"disagree": 0}, "mean_difference": 0.36, "mean_absolute_difference_as_percent_of_the_mean_size": 24.1, "mean_absolute_difference_in_changes_between_members_as_percent_of_their_mean_size": 32.7}, "HISS against HSE06": {"on_each_member's_sign": {"disagree": 0}, "on_each_pair's_order": {"disagree": 0}, "mean_difference": 0.54, "mean_absolute_difference_as_percent_of_the_mean_size": 36.1, "mean_absolute_difference_in_changes_between_members_as_percent_of_their_mean_size": 32.7}, "r²SCAN against HSE06": {"on_each_member's_sign": {"disagree": 0}, "on_each_pair's_order": {"disagree": 0}, "mean_difference": -0.86, "mean_absolute_difference_as_percent_of_the_mean_size": 57.5, "mean_absolute_difference_in_changes_between_members_as_percent_of_their_mean_size": 81.6}}}, {"quantity": "the mean of the two charges' relaxation energies, in eV", "methods_and_checks": ["DFT, in supercells of 120 to 224 sites, with the screened hybrid HSE06, r²SCAN with 1/ε∞ of exact exchange (DD-r²SCAN), the middle-range hybrid HISS and plain r²SCAN. Each has its own band edges and its own curves, along the line between the two charges' minima. A small v is a vacancy. These missed their lab check: 20 in HSE06, mostly in GaN, were too large by 0.17 eV on average (53% of their mean), as an offset and not a factor, though changes within a host were good to 28%."], "members": [{"member": "(0/-1)", "note": "-1 is never the stable charge. Its own record has further notes. Its 0 is a form that was reached from a neighbouring charge, 0.39 eV (7% of the gap) under the search's, and other members may have such a form uncounted.", "HSE06": 3.35, "DD-r²SCAN": 3.5, "HISS": 3.93, "r²SCAN": 2.62}, {"member": "(-1/-2)", "note": "-1 is never the stable charge. HSE06's, DD-r²SCAN's and r²SCAN's rest on an extended curve.", "HSE06": 1.46, "DD-r²SCAN": 1.55, "HISS": 1.65}]}, {"quantity": "the classical barrier to capturing an electron, in eV, where the level is in the gap and the curves give one under 2.5", "methods_and_checks": ["DFT, in supercells of 120 to 224 sites, with the screened hybrid HSE06, r²SCAN with 1/ε∞ of exact exchange (DD-r²SCAN), the middle-range hybrid HISS and plain r²SCAN. Each has its own band edges and its own curves, along the line between the two charges' minima. A small v is a vacancy. These missed their lab check: half of 16 in HSE06 were 0.12 to 2.3 eV where the measured activation energy is under 0.09, so a high one doesn't show that the real capture is slow."], "members": [{"member": "(0/-1)", "note": "-1 is never the stable charge. Its own record has further notes. Its 0 is a form that was reached from a neighbouring charge, 0.39 eV (7% of the gap) under the search's, and other members may have such a form uncounted. HSE06's and HISS's rest on an extended curve.", "HSE06": 0.01, "DD-r²SCAN": 0.0, "HISS": 0.02, "r²SCAN": 0.0}, {"member": "(-1/-2)", "note": "-1 is never the stable charge."}]}, {"quantity": "the classical barrier to capturing a hole, in eV, where the level is in the gap and the curves give one under 2.5", "methods_and_checks": ["DFT, in supercells of 120 to 224 sites, with the screened hybrid HSE06, r²SCAN with 1/ε∞ of exact exchange (DD-r²SCAN), the middle-range hybrid HISS and plain r²SCAN. Each has its own band edges and its own curves, along the line between the two charges' minima. A small v is a vacancy. These missed their lab check: half of 16 in HSE06 were 0.12 to 2.3 eV where the measured activation energy is under 0.09, so a high one doesn't show that the real capture is slow."], "members": [{"member": "(0/-1)", "note": "-1 is never the stable charge. Its own record has further notes. Its 0 is a form that was reached from a neighbouring charge, 0.39 eV (7% of the gap) under the search's, and other members may have such a form uncounted."}, {"member": "(-1/-2)", "note": "-1 is never the stable charge. HSE06's, DD-r²SCAN's, HISS's and r²SCAN's rest on an extended curve.", "HSE06": 0.0, "DD-r²SCAN": 0.04, "HISS": 0.01, "r²SCAN": 0.02}]}]}